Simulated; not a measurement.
{"material": "amorphous SiO₂/largely crystalline HfO₂ with an oxide layer of 75% U and 25% Yb", "family": "dipole layers between amorphous silica and largely crystalline hafnia", "design": {"dopant": "U", "codopant": "Yb", "share": 25}, "added_cations_1e14_per_cm2": {"U": 5.44, "Yb": 1.81}, "method": "Learned potentials made this structure. NEP89 quenched the two films, and PET-MAD relaxed them, and then, with every mass set to 25 u, melted the middle of the stack at 5000 K, held it at 3200 K for 4.5 ps, cooled it to 1400 K in 9 ps and then to 100 K, and relaxed it. r²SCAN in VASP at 420 eV (PAW, Γ point, dipole correction) then relaxed it for up to 12 steps, towards 0.12 eV/Å. Atoms tagged 0 stayed where the potentials put them, and those tagged 2 moved as one body. A threshold shift is the vacuum step of a blank, which is the same stack with a layer of HfO₂, less this stack's. The learned potential is poor for open 4f shells, so it melted Lu in place of Yb, and only the DFT relaxation tells the two apart. There Yb is trivalent, with its 4f electrons held in the core, so their levels are left out of the gap. Our DFT code has no PAW file of Eu, Gd or Yb with 4f in the core, so VASP calculated these cells. The undoped ones are our DFT code's.", "check_against_measurements": "This method missed its check: for six elements, differences between mean shifts were 0.32 V off, where 0.25 was allowed and predicting no change gives 0.44. That supports a large change's direction, and not its size. The other quantities are unchecked. No measured shift was compared for U. No measured shift was compared for Yb.", "limits": "There is no silicon channel, gate metal or fixed charge, and the layer was put at the interface by hand. The potentials have no explicit long-range electrostatics. PET-MAD's energies favour large dipoles more than r²SCAN's do, so it probably exaggerates differences between layers. The slab's free faces can set its gap. The melt's height is fixed by an assumed volume for each oxide, which the added thickness mostly repeats.", "note": "This is one small glass. Its step scatters from glass to glass by 0.6 to 1.2 V, depending on the layer, so only the mean of many is a prediction. A state's shares are of its weight inside VASP's PAW spheres, and another division would give other shares.", "zero_of_the_shifts": "The blank only adds HfO₂ to HfO₂, which should shift nothing, yet its vacuum step lies 0.26 ± 0.05 V from that of the stack with no layer, for an unknown cause. So the zero of these shifts is unsure by about that much, and those from the blank were mostly more negative than the measured ones. This layer's mean shift is negative from the blank and positive from the stack with no layer, so the calculation doesn't show which way it moves a threshold.", "threshold_shift_of_all_cells_V": {"mean": -0.079, "standard_error": 0.065, "cells": 127, "mean_from_the_stack_with_no_layer": 0.186}, "r2SCAN": {"vacuum_step_hafnia_less_silica_eV": -2.848, "slab_gap_eV": 0.41, "highest_filled_state_shares": {"Si": 0.01, "O": 0.96, "Hf": 0.0, "Yb": 0.02, "U": 0.01}, "lowest_empty_state_shares": {"Si": 0.0, "O": 0.02, "Hf": 0.0, "Yb": 0.0, "U": 0.97}, "threshold_shift_V": 0.873, "largest_force_left_eV_per_angstrom": 0.136, "dopants": {"U": {"effective_coordination_number": 4.14, "oxygen_bond_angstrom": 2.002, "share_of_its_oxygens_on_Si": 0.11, "share_of_its_oxygens_on_Hf": 0.63}, "Yb": {"effective_coordination_number": 4.72, "oxygen_bond_angstrom": 2.195, "share_of_its_oxygens_on_Si": 0.55, "share_of_its_oxygens_on_Hf": 0.55}}, "Si_O_Si_bridges": 44, "oxygens_on_one_Si": 8, "O_O_bonds": 0}, "structure_from_the_learned_potentials": {"cell_angstrom": [10.5, 10.5, 30.0], "elements": "Si Si O O O Si O Si Si O O Si O O Si O O O O O O Si O O Si Si Si Si O O O Si O O O O Si O Si O O O O O Si O O O Si O O Si O Si O O Si O O O Si O Si O O O O O Si O Si O O O O Hf O Hf O Hf O O Hf O Hf Hf O O Hf O O O Hf O Hf O Hf O O O Hf O Hf O Hf Hf O Hf O O O O O O O O O O O O Hf O O O O Hf Hf O O Hf O O O Hf Hf Hf O Hf O O Hf O O O O O O O O O Yb O O O U O U O O O O U O U O U O O O O Yb O U", "tags": "01101100010001111011011010111101100111011111110010010011101000001100010021211111222212222112121221111122111221211121212122121212122221222111221111111111111111111111111111111", "positions_angstrom": [[5.265, 9.789, 6.109], [7.504, 5.786, 9.128], [0.296, 9.141, 19.557], [4.364, 3.748, 6.514], [8.608, 5.437, 10.268], [1.386, 6.303, 11.915], [2.082, 4.79, 7.165], [4.171, 7.804, 8.123], [0.012, 1.104, 6.836], [9.538, 10.487, 17.427], [4.382, 6.175, 7.842], [0.307, 8.926, 5.844], [2.952, 1.602, 7.319], [7.857, 1.501, 15.801], [8.25, 9.199, 10.861], [4.988, 6.982, 12.094], [5.958, 6.844, 17.501], [5.263, 8.869, 7.487], [8.872, 1.961, 12.228], [7.992, 0.244, 10.493], [6.665, 4.502, 8.635], [2.045, 8.793, 13.101], [1.811, 2.942, 9.026], [0.81, 10.486, 5.948], [10.295, 2.688, 12.346], [8.231, 9.89, 6.081], [9.638, 9.575, 13.681], [5.548, 7.618, 10.773], [0.129, 6.127, 12.98], [9.914, 0.598, 14.217], [0.596, 0.721, 8.334], [7.64, 1.623, 11.244], [2.524, 5.382, 12.498], [3.448, 6.298, 5.473], [4.139, 8.991, 5.183], [6.748, 8.686, 11.186], [2.466, 1.053, 11.66], [7.528, 2.629, 9.995], [2.056, 1.378, 8.652], [0.603, 8.872, 14.016], [9.063, 8.382, 9.694], [3.139, 5.965, 15.974], [6.386, 6.699, 9.755], [2.953, 8.019, 14.175], [10.136, 4.949, 10.147], [3.668, 2.005, 12.061], [1.498, 8.148, 5.053], [10.365, 4.466, 8.641], [10.041, 5.147, 14.095], [6.758, 9.815, 5.423], [2.825, 8.132, 7.264], [6.14, 3.28, 9.489], [8.307, 6.558, 7.934], [2.994, 7.885, 5.656], [2.555, 10.209, 12.56], [2.562, 0.704, 10.044], [5.025, 2.896, 12.14], [8.932, 0.849, 6.473], [9.278, 9.254, 12.142], [9.318, 9.075, 5.155], [3.603, 5.219, 6.734], [0.397, 2.699, 6.726], [4.455, 2.186, 7.121], [5.073, 0.924, 6.284], [5.189, 3.692, 10.709], [0.77, 6.049, 10.434], [5.297, 2.321, 8.52], [10.45, 8.149, 7.263], [1.056, 3.74, 7.834], [4.316, 8.086, 9.721], [9.045, 8.014, 8.092], [8.076, 9.159, 7.514], [2.133, 5.735, 24.887], [3.841, 7.14, 18.794], [9.128, 5.735, 24.883], [10.122, 5.663, 17.402], [9.724, 7.586, 16.454], [4.035, 6.114, 20.727], [1.016, 1.644, 16.178], [7.207, 0.42, 20.792], [9.122, 2.925, 24.943], [2.127, 0.484, 24.893], [0.38, 1.776, 24.521], [0.384, 0.523, 22.937], [9.026, 3.402, 19.455], [9.135, 9.614, 23.423], [9.133, 0.486, 24.895], [0.379, 3.249, 23.135], [3.881, 7.024, 24.519], [5.062, 9.812, 17.026], [5.622, 4.69, 21.288], [5.63, 8.174, 24.946], [7.481, 6.048, 20.861], [5.626, 0.484, 24.879], [2.196, 8.391, 19.093], [7.388, 0.517, 22.937], [2.131, 4.362, 23.416], [9.138, 4.505, 21.298], [2.023, 4.594, 21.267], [7.375, 4.648, 19.403], [5.724, 3.328, 19.553], [5.565, 9.81, 21.33], [9.126, 4.36, 23.417], [7.366, 5.771, 22.937], [0.311, 6.084, 20.923], [3.963, 0.555, 20.802], [8.19, 5.348, 16.78], [5.624, 4.364, 23.42], [2.133, 2.926, 24.944], [5.664, 0.155, 14.063], [2.131, 8.177, 24.945], [2.218, 9.204, 17.095], [2.204, 9.826, 21.262], [9.106, 10.264, 21.275], [7.385, 8.495, 23.134], [5.818, 7.16, 20.416], [5.626, 5.732, 24.898], [9.158, 7.11, 21.199], [3.868, 0.515, 22.932], [7.326, 8.81, 16.865], [5.631, 9.606, 23.416], [5.623, 2.925, 24.944], [5.429, 3.676, 17.647], [3.882, 8.491, 23.126], [9.586, 3.359, 17.474], [3.876, 1.775, 24.513], [4.526, 5.416, 17.255], [3.878, 3.239, 23.118], [3.96, 1.915, 19.12], [7.38, 7.024, 24.521], [0.384, 8.495, 23.124], [0.385, 5.772, 22.932], [7.373, 3.245, 23.124], [0.481, 0.329, 20.779], [0.383, 7.028, 24.515], [2.132, 9.612, 23.418], [3.885, 5.768, 22.935], [5.568, 8.505, 18.589], [8.477, 5.552, 14.183], [0.157, 4.855, 19.281], [7.376, 1.778, 24.515], [9.136, 8.174, 24.947], [2.07, 3.462, 17.837], [7.578, 2.007, 19.524], [1.729, 7.887, 11.821], [5.594, 1.793, 20.993], [6.277, 1.797, 12.097], [3.824, 1.306, 15.873], [8.34, 9.144, 14.548], [10.471, 2.14, 20.066], [1.654, 7.476, 15.796], [10.232, 3.49, 13.828], [8.791, 6.977, 18.741], [3.915, 9.669, 19.246], [9.179, 8.764, 18.137], [7.257, 9.49, 19.304], [9.694, 1.809, 15.911], [0.334, 5.398, 15.525], [10.378, 3.807, 11.231], [1.753, 0.689, 18.811], [3.925, 4.63, 19.402], [7.249, 6.535, 15.627], [1.103, 6.985, 18.025], [2.992, 0.707, 17.321], [4.987, 3.936, 13.316], [2.077, 3.18, 19.638], [6.066, 7.79, 14.737], [2.307, 1.949, 21.148], [1.045, 1.715, 12.113], [5.643, 5.331, 15.488], [4.187, 5.865, 13.656], [2.104, 7.099, 20.734], [6.504, 9.907, 15.422]]}, "structure_after_r2SCAN": {"cell_angstrom": [10.5, 10.5, 30.0], "elements": "Si Si O O O Si O Si Si O O Si O O Si O O O O O O Si O O Si Si Si Si O O O Si O O O O Si O Si O O O O O Si O O O Si O O Si O Si O O Si O O O Si O Si O O O O O Si O Si O O O O Hf O Hf O Hf O O Hf O Hf Hf O O Hf O O O Hf O Hf O Hf O O O Hf O Hf O Hf Hf O Hf O O O O O O O O O O O O Hf O O O O Hf Hf O O Hf O O O Hf Hf Hf O Hf O O Hf O O O O O O O O O Yb O O O U O U O O O O U O U O U O O O O Yb O U", "tags": "01101100010001111011011010111101100111011111110010010011101000001100010021211111222212222112121221111122111221211121212122121212122221222111221111111111111111111111111111111", "positions_angstrom": [[5.265, 9.789, 6.109], [7.519, 5.779, 9.123], [0.444, 8.835, 19.523], [4.364, 3.748, 6.514], [8.615, 5.423, 10.278], [1.492, 6.134, 11.965], [2.082, 4.79, 7.165], [4.171, 7.804, 8.123], [0.012, 1.104, 6.836], [9.66, 10.168, 17.416], [4.382, 6.175, 7.842], [0.307, 8.926, 5.844], [2.952, 1.602, 7.319], [7.991, 1.15, 15.816], [8.254, 9.148, 10.843], [5.012, 6.943, 12.092], [6.096, 6.451, 17.563], [5.263, 8.869, 7.487], [8.815, 1.84, 12.29], [8.026, 0.196, 10.479], [6.665, 4.502, 8.635], [2.131, 8.665, 13.108], [1.803, 2.938, 9.039], [0.81, 10.486, 5.948], [10.265, 2.527, 12.314], [8.231, 9.89, 6.081], [9.714, 9.368, 13.653], [5.554, 7.602, 10.764], [0.289, 5.952, 13.103], [10.008, 0.4, 14.192], [0.596, 0.721, 8.334], [7.611, 1.551, 11.236], [2.653, 5.237, 12.542], [3.448, 6.298, 5.473], [4.139, 8.991, 5.183], [6.756, 8.66, 11.205], [2.469, 0.953, 11.64], [7.52, 2.613, 10.032], [2.056, 1.378, 8.652], [0.669, 8.681, 14.006], [9.081, 8.345, 9.698], [3.29, 5.77, 16.009], [6.406, 6.688, 9.766], [3.035, 7.924, 14.224], [10.12, 4.866, 10.165], [3.619, 1.942, 12.124], [1.498, 8.148, 5.053], [10.365, 4.466, 8.641], [10.185, 4.902, 14.139], [6.758, 9.815, 5.423], [2.825, 8.132, 7.264], [6.141, 3.272, 9.487], [8.307, 6.558, 7.934], [2.994, 7.885, 5.656], [2.558, 10.103, 12.555], [2.597, 0.671, 10.026], [5.007, 2.792, 12.122], [8.932, 0.849, 6.473], [9.28, 9.141, 12.138], [9.318, 9.075, 5.155], [3.603, 5.219, 6.734], [0.397, 2.699, 6.726], [4.455, 2.186, 7.121], [5.073, 0.924, 6.284], [5.161, 3.62, 10.714], [0.807, 5.886, 10.53], [5.297, 2.321, 8.52], [10.45, 8.149, 7.263], [1.056, 3.74, 7.834], [4.326, 8.081, 9.731], [9.045, 8.014, 8.092], [8.076, 9.159, 7.514], [2.305, 5.38, 24.848], [3.983, 6.808, 18.806], [9.301, 5.38, 24.844], [10.263, 5.344, 17.428], [9.814, 7.282, 16.481], [4.2, 5.757, 20.707], [1.184, 1.188, 16.203], [7.371, 0.082, 20.78], [9.294, 2.571, 24.904], [2.3, 0.13, 24.854], [0.552, 1.422, 24.482], [0.556, 0.168, 22.898], [9.192, 3.045, 19.455], [9.307, 9.259, 23.384], [9.306, 0.131, 24.856], [0.551, 2.894, 23.096], [4.053, 6.67, 24.48], [5.104, 9.429, 16.979], [5.78, 4.346, 21.252], [5.802, 7.82, 24.907], [7.652, 5.709, 20.828], [5.798, 0.13, 24.84], [2.334, 8.054, 19.148], [7.56, 0.163, 22.898], [2.304, 4.008, 23.377], [9.319, 4.161, 21.277], [2.207, 4.224, 21.235], [7.559, 4.292, 19.407], [5.906, 2.984, 19.526], [5.734, 9.471, 21.31], [9.298, 4.005, 23.378], [7.539, 5.416, 22.898], [0.467, 5.723, 20.904], [4.126, 0.208, 20.788], [8.349, 5.014, 16.823], [5.796, 4.01, 23.381], [2.305, 2.572, 24.905], [5.733, -0.211, 14.002], [2.303, 7.822, 24.906], [2.351, 8.881, 17.16], [2.366, 9.458, 21.223], [9.275, 9.951, 21.23], [7.557, 8.14, 23.095], [5.983, 6.806, 20.391], [5.798, 5.378, 24.859], [9.335, 6.757, 21.171], [4.041, 0.161, 22.893], [7.405, 8.462, 16.904], [5.803, 9.251, 23.377], [5.795, 2.57, 24.905], [5.601, 3.361, 17.652], [4.054, 8.136, 23.087], [9.745, 2.996, 17.476], [4.048, 1.421, 24.474], [4.644, 5.078, 17.256], [4.05, 2.884, 23.079], [4.112, 1.569, 19.111], [7.552, 6.669, 24.482], [0.556, 8.14, 23.085], [0.557, 5.417, 22.893], [7.545, 2.89, 23.086], [0.662, 0.009, 20.746], [0.556, 6.674, 24.476], [2.304, 9.258, 23.379], [4.057, 5.413, 22.896], [5.702, 8.152, 18.581], [8.62, 5.334, 14.252], [0.324, 4.494, 19.261], [7.548, 1.424, 24.476], [9.308, 7.82, 24.908], [2.23, 3.096, 17.8], [7.749, 1.668, 19.528], [1.833, 7.717, 11.86], [5.75, 1.441, 20.956], [6.22, 1.655, 12.053], [4.061, 1.159, 15.99], [8.461, 8.923, 14.597], [10.639, 1.808, 20.045], [1.765, 7.204, 15.769], [10.333, 3.269, 13.837], [8.88, 6.653, 18.752], [4.07, 9.324, 19.244], [9.294, 8.45, 18.16], [7.388, 9.166, 19.289], [9.845, 1.478, 15.924], [0.48, 5.102, 15.582], [10.272, 3.686, 11.238], [1.904, 0.394, 18.848], [4.068, 4.296, 19.37], [7.393, 6.247, 15.702], [1.181, 6.695, 18.072], [3.173, 0.323, 17.303], [5.074, 3.823, 13.315], [2.252, 2.818, 19.621], [6.185, 7.532, 14.776], [2.464, 1.572, 21.148], [0.997, 1.55, 12.028], [5.808, 5.061, 15.515], [4.339, 5.752, 13.638], [2.259, 6.725, 20.736], [6.598, 9.61, 15.405]]}, "run_times": ["melt and quench of 2 cells with the learned potential PET-MAD, 64 runs (173 atoms): 2,969 to 5,810 s each on 4 vCPUs (AMD EPYC, Intel Xeon).", "r²SCAN relaxation in VASP, 127 runs (173 atoms): 1,730 to 6,597 s each on 16 vCPUs (AMD EPYC, Intel Xeon).", "HSE06 single point in VASP, 4 runs (173 atoms): 1,782 to 3,195 s each on 16 vCPUs (AMD EPYC, Intel Xeon).", "r²SCAN relaxation in VASP, with no result as it passed its time limit: 24,004 s on 16 vCPUs (Intel Xeon)."]}